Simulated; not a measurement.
{"formula": "GeTe", "space_group": "R-3m", "property": "electric field gradients and quadrupole couplings", "method": {"name": "r²SCAN+rVV10", "program": "dft", "known_error": "In our tests on 74 crystals, 83 quadrupole couplings of various elements lay typically 10% from the measured ones, and within 25% four times in five, though small ones can be far off."}, "notes": ["The gradients are for atoms at rest. Vzz is the tensor's principal value of largest size. A coupling is the size of eQVzz/h, for the isotope's tabulated quadrupole moment Q (Stone, IAEA, INDC(NDS)-0833, 2021).", "Spin–orbit coupling is left out, which can move the gradients at and beside Te. In our tests it moved some heavy elements' by next to nothing, and Bi's in Bi₂Se₃ by over half."], "caution": "Some of these results are doubtful; see the notes after them.", "structure": {"cell": {"a": 4.016, "c": 24.468}, "sites": [["Ge", "6c", 0, 0, 0.1293], ["Te", "6c", 0, 0, 0.4023]], "relaxed_in": "r²SCAN+rVV10", "starting_structure": "a calculated one from the Alexandria database"}, "values": {"sites": {"Ge": {"Vzz_1e21_V_per_m2": -4.02, "asymmetry": 0.0, "Vzz_axis": "along c", "isotope": "73Ge", "quadrupole_coupling_size_MHz": 19.0, "highest_NQR_line_MHz": 3.17}, "Te": {"Vzz_1e21_V_per_m2": -11.9, "asymmetry": 0.0}}}, "ground_state": {"method": "r²SCAN+rVV10", "program": "dft", "energy_above_hull_meV_per_atom": 0, "magnetic_order": "none"}, "notes_on_the_results": {"notes": ["By Löwdin's projections, Ge's p orbital along the axis of Vzz holds 0.84 electrons, and the two across it 0.76 each on average. These counts move charge from anions to cations, so they compare only between sites with like neighbours, and to about 0.03 electron. In our tests an imbalance of under 0.2 electron followed the gradient poorly.", "At Te, a coarser mesh of k-points may change the gradient by up to a quarter, or by 0.04 × 10²¹ V/m² where it is small.", "The remaining notes are on the crystal's structure and ground state.", "The ground state's bands, in r²SCAN+rVV10, touch or overlap only slightly, and that functional can close a real gap."]}, "run_times": {"this_property": ["r²SCAN+rVV10 single point with electric field gradients, 2 runs (4 atoms): 13 s (3,200 k-points) and 17 s (10,800 k-points) on 16 vCPUs (AMD EPYC).", "r²SCAN+rVV10 single point (4 atoms, 2,646 k-points): 9 s on 16 vCPUs (AMD EPYC).", "Together these used 10 vCPU-minutes."]}}